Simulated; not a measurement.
{"formula": "Rb3Cd2Cl2F5", "space_group": "I4/mmm", "property": "electric field gradients and quadrupole couplings", "method": {"name": "r²SCAN", "program": "dft", "known_error": "In our tests on 74 crystals, 83 quadrupole couplings of various elements lay typically 10% from the measured ones, and within 25% four times in five, though small ones can be far off."}, "notes": ["The gradients are for atoms at rest. Vzz is the tensor's principal value of largest size. A coupling is the size of eQVzz/h, for the isotope's tabulated quadrupole moment Q (Stone, IAEA, INDC(NDS)-0833, 2021). A site's number counts its element's sites in the structure's order.", "The remaining notes are on the crystal's structure and ground state.", "The gap of a halide in r²SCAN is typically 25 to 35% too narrow, by our tests."], "structure": {"cell": {"a": 4.514, "c": 24.503}, "sites": [["Rb", "2a", 0, 0, 0], ["Rb", "4e", 0, 0, 0.1685], ["Cd", "4e", 0, 0, 0.4106], ["Cl", "4e", 0, 0, 0.306], ["F", "2b", 0, 0, 0.5], ["F", "8g", 0, 0.5, 0.0859]], "relaxed_in": "r²SCAN", "starting_structure": "a calculated one from the Alexandria database"}, "values": {"sites": {"Rb1": {"Vzz_1e21_V_per_m2": 0.59, "asymmetry": 0.0, "isotope": "87Rb", "quadrupole_coupling_size_MHz": 1.89, "highest_NQR_line_MHz": 0.945}, "Rb2": {"Vzz_1e21_V_per_m2": 1.77, "asymmetry": 0.0, "isotope": "87Rb", "quadrupole_coupling_size_MHz": 5.71, "highest_NQR_line_MHz": 2.85}, "Cd": {"Vzz_1e21_V_per_m2": -3.12, "asymmetry": 0.0}, "Cl": {"Vzz_1e21_V_per_m2": 7.9, "asymmetry": 0.0, "Vzz_axis": "along c (towards a neighbouring Cd)", "isotope": "35Cl", "quadrupole_coupling_size_MHz": 15.6, "highest_NQR_line_MHz": 7.8}, "F1": {"Vzz_1e21_V_per_m2": 8.82, "asymmetry": 0.0}, "F2": {"Vzz_1e21_V_per_m2": 7.91, "asymmetry": 0.1}}}, "ground_state": {"method": "r²SCAN", "program": "dft", "energy_above_hull_meV_per_atom": 1, "magnetic_order": "none"}, "notes_on_the_results": {"notes": ["By Löwdin's projections, Cl's p orbital along the axis of Vzz holds 1.85 electrons, and the two across it 1.95 each on average. These counts move charge from anions to cations, so they compare only between sites with like neighbours, and to about 0.03 electron. In our tests an imbalance of under 0.2 electron followed the gradient poorly."]}, "run_times": {"this_property": ["r²SCAN single point with electric field gradients (12 atoms, 144 k-points): 19 s on 4 vCPUs (Intel Xeon).", "r²SCAN single point (12 atoms, 144 k-points): 15 s on 4 vCPUs (Intel Xeon).", "Together these used 2.3 vCPU-minutes."]}}